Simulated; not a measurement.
{"formula": "Sc4TiGa5", "space_group": "P4/mmm", "property": "altermagnetism and spin splitting", "method": {"name": "r²SCAN", "program": "dft", "known_error": "Its classing of a given order agreed with a second analysis for all 137 antiferromagnets in our tests, so it is as sure as the calculated order and structure."}, "notes": ["The remaining notes are on the crystal's structure and ground state.", "r²SCAN can give a metal moments that are too large, or that the real one lacks, and can choose the wrong order."], "caution": "The crystal's structure or ground state is in some doubt; see the notes after the results.", "values": {"is_altermagnet": false, "largest_spin_moment_within_a_sphere_μB": 0.85}, "structure": {"cell": {"a": 3.36, "c": 16.018}, "sites": [["Sc", "2g", 0, 0, 0.1901], ["Sc", "2g", 0, 0, 0.3965], ["Ti", "1a", 0, 0, 0], ["Ga", "1d", 0.5, 0.5, 0.5], ["Ga", "2h", 0.5, 0.5, 0.0864], ["Ga", "2h", 0.5, 0.5, 0.2933]], "relaxed_in": "r²SCAN", "starting_structure": "a calculated one from the Alexandria database"}, "ground_state": {"method": "r²SCAN", "program": "dft", "energy_above_hull_meV_per_atom": 67, "magnetic_order": "antiferromagnetic", "kind_of_order_is_decided_in_this_method": false}, "notes_on_the_results": {"notes": ["In the calculated order, spins are parallel out to 15.03 Å, and opposed in all of the Ti–Ti pairs at 16.02 Å and in all at 16.37 Å. The real crystal's pattern can be another.", "It isn't an altermagnet, since a translation takes one spin's atoms to the other's, which makes the two spins' bands the same at every k-point. None of the orders that were searched is one.", "The remaining notes are on the crystal's structure and ground state.", "The magnetic order is undecided, since the lowest states are too close to rank with confidence."]}}